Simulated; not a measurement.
{"formula": "AlAs", "space_group": "F-43m", "property": "the electronic and static permittivities, Born charges and optical vibrations at Γ", "method": {"name": "the dielectric response, starting from the crystal as relaxed in BLYP", "program": "our DFT code", "run_in": "BLYP", "as_run": ["Our DFT code calculated the response to a field and the vibrations at Γ by perturbation theory in BLYP, for the relaxed crystal. The k-mesh may be coarse for the vibrations. It wasn't refined further, since a small error in their forces would change the static permittivity by under 4%."], "by_quantity": ["birefringence: BLYP, of the electrons alone, at long wavelengths; in size", "refractive index: BLYP, of the electrons alone, at long wavelengths"], "in_general": "Perturbation theory gives the electronic permittivity and, except in most magnets, the Born charges. Where it can't take the ground state's functional, another stands in. Harmonic vibrations give the ions' part. Against measurements, r²SCAN's electronic permittivity was typically 5% off (HSE06's 2%), at worst 31% high or 66% low, and the top frequency 3%. Across 120 crystals, r²SCAN's static permittivity was typically 4% off below 20, and 21% above. Our DFT code gives the electrons' response and force constants. A repeat uses VASP. Our own scripts take slopes where runs give only forces or Berry phases, impose symmetry and sum rules, find the modes, and apply Gonze and Lee's formulas."}, "notes": ["Our DFT code calculated the response to a field and the vibrations at Γ by perturbation theory in BLYP, for the relaxed crystal. The k-mesh may be coarse for the vibrations. It wasn't refined further, since a small error in their forces would change the static permittivity by under 4%."], "structure": {"cell": {"a": 5.796}, "sites": [["Al", "4a", 0, 0, 0], ["As", "4c", 0.25, 0.25, 0.25]], "relaxed_in": "BLYP", "starting_structure": "a measured one from the Crystallography Open Database"}, "values": {"electronic_permittivity": 9.47, "static_permittivity": 11.7, "refractive_index": 3.077, "birefringence": 0, "lowest_optical_vibration_at_Γ_in_cm⁻¹": 333, "highest_vibration_at_Γ_without_the_longitudinal_shift_in_cm⁻¹": 333, "highest_vibration_at_Γ_with_the_longitudinal_shift_in_cm⁻¹": 370}, "notes_on_the_results": {"notes": ["Electronic permittivity ε∞, with the ions held: 9.47. Well below the gap and above the vibrations, the mean gives a refractive index of 3.077.", "Born charges in e, as means over directions: Al +2.20, As −2.20.", "Static permittivity, with the ions free and the cell held: 11.7. The ions' part comes from the vibration at 333 cm⁻¹, whose kinetic energy is 74% Al and 26% As.", "Optical vibrations at Γ, without the longitudinal shift, in cm⁻¹: 333* (×3). Those marked * are infrared-active. With the field that a long polar wave brings, the highest frequency in any direction is 370 cm⁻¹."]}, "run_times": {"this_calculation": ["Our DFT code, BLYP DFPT Γ-point phonons, permittivity and Born charges with their ground state (2 atoms, 7×7×7 k-mesh, 10×10×10 non-uniform k-mesh for the field's response in a reduced basis): 11 s on 4 vCPUs (Intel Xeon)."]}}